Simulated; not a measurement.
{"formula": "RbHoSe2", "space_group": "R-3m", "property": "effective masses", "method": {"name": "r²SCAN+rVV10 without spin–orbit coupling or phonons, as the bare bands' conductivity masses, averaged over each edge's carriers at 300 K", "program": "Our DFT code and BoltzTraP2 26.3.1", "known_error": "We have no test with 4f electrons in the core, and in our tests against HSE06 with spin–orbit coupling, r²SCAN's mean masses were 8% off for the electrons of 12 semiconductors and 13% off for the holes of nine, which were mostly too light."}, "notes": ["A carrier's mass is the harmonic mean over directions.", "The distance to the next band is the least at one k-point, among the states within 0.1 eV of the edge.", "Real 4f levels, which are left out, can lie within the gap, and then take the place of a band edge.", "Spin–orbit coupling splits a degenerate valence top, and can make the holes' density-of-states mass lighter.", "Coordinates of k are in the reciprocal axes of the conventional cell.", "The remaining notes are on the crystal's structure and ground state.", "Ho is calculated as trivalent, with its 4f electrons held in the core, so their moment and levels are left out. Its PAW file is pslibrary's, regenerated with an added f projector that was set by agreement with VASP.", "The gap in r²SCAN+rVV10 is usually too narrow, but the 4f levels that are left out, above all Pr's and Tb's, can really lie inside a wide gap, and make the real one narrower still."], "values": {"electron_mass_mₑ": 0.5, "electron_masses_by_direction_mₑ": {"in the ab plane": 0.45, "along c": 0.67}, "electron_density_of_states_mass_mₑ": 1.3, "effective_density_of_conduction_states_at_300_K_per_cm3": 3.7e+19, "conduction_bottom_at": "zone-boundary point k = (0, 0.5, 1)", "distance_to_the_next_conduction_band_eV": 2.45, "hole_mass_mₑ": 0.69, "hole_masses_by_direction_mₑ": {"in the ab plane": 0.49, "along c": 3.5}, "hole_density_of_states_mass_mₑ": 1.4, "effective_density_of_valence_states_at_300_K_per_cm3": 4.2e+19, "valence_top_at": "Γ", "distance_to_the_next_valence_band_eV": 0.0}, "structure": {"cell": {"a": 4.168, "c": 23.672}, "sites": [["Rb", "3a", 0, 0, 0], ["Ho", "3b", 0, 0, 0.5], ["Se", "6c", 0, 0, 0.2321]], "relaxed_in": "r²SCAN+rVV10", "starting_structure": "a measured one from the Crystallography Open Database"}, "ground_state": {"method": "r²SCAN+rVV10", "program": "our DFT code", "energy_above_hull_meV_per_atom": 0, "magnetic_order_without_4f_moments": "none"}, "notes_on_the_results": {"notes": ["Two bands meet at the valence top."]}, "run_times": {"this_property": ["Our DFT code, r²SCAN+rVV10 single point with band energies, 6 runs (4 atoms, 100 k-points): from 7 s (bands at 58 k-points) to 15 s (bands at 320 k-points) on 4 vCPUs (AMD EPYC), summing to 67 s.", "BoltzTraP2, band interpolation and Boltzmann transport (4 atoms, 4 bands, 628 irreducible k-points): 50 s on 4 vCPUs (Intel Xeon).", "Together these used 7.8 vCPU-minutes."]}}